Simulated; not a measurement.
{"formula": "YBO3", "space_group": "Cmcm", "property": "orbital make-up of the electronic states", "method": {"name": "r²SCAN, with Löwdin's projections of the states", "program": "our DFT code", "known_error": "In our tests on 61 crystals, our DFT code and VASP agreed within 0.05 eV on a centre and 1 point on a share nine times in ten, but another choice of orbitals often changes a share by 10 to 60% of itself, and typically moves a centre by 0.1 eV, or by 0.3 for an early metal's d and 0.7 for a metal's p."}, "notes": ["Our DFT code projects the states on free atoms' orbitals, made orthogonal by Löwdin's method, and our own script averages over energy, so counts and shares are approximate.", "A shell's centre is the mean energy of the middle 80% of its filled states, over all its element's atoms, and its marks are the means around their 10% and 90% points. Its count includes its share of the bonds, so a formally empty shell has one too.", "What a shell has below the lowest energy that is counted, as in the 2s bands of N, O and F, is left out, so its count can be short.", "Energies are from the valence-band top, and states are counted down to −12 eV. A shell may have gaps between its marks, so its centre is a mean and needn't be a level. Weight in a distant band can pull a mark far out, and the centre too.", "The shares of the highest filled and the lowest empty state are means over any states that are degenerate with them. Those within 0.3 eV can differ, since a flatter band nearby can outweigh that state.", "The rest of the states lies in shells that aren't named, such as most elements' outer s, or in no orbital, as between the atoms. Most metals' empty p shells aren't projected on, so their neighbours' counts and shares take in part of that weight.", "The d shell of Y is wide enough to take in part of the neighbours' states, so its weight in the filled states can be too high.", "The remaining notes are on the crystal's structure and ground state.", "The gap in r²SCAN is typically 20 to 30% too narrow, by our tests."], "values": {"filled_shells": {"Y 4d": {"electrons_per_atom": 1.1, "centre_eV": -2.64, "lower_mark_eV": -5.5, "upper_mark_eV": -0.8}, "B 2p": {"electrons_per_atom": 1.0, "centre_eV": -5.08, "lower_mark_eV": -7.2, "upper_mark_eV": -2.7}, "O 2p": {"electrons_per_atom": 4.9, "centre_eV": -2.45, "lower_mark_eV": -6.1, "upper_mark_eV": -0.6}}, "shares_within_0.3_eV_of_the_valence_band_top_percent": {"O 2p": 96, "Y 4d": 2, "the rest": 2}, "shares_within_0.3_eV_of_the_conduction_band_bottom_percent": {"Y 4d": 84, "O 2p": 10, "B 2p": 1, "the rest": 6}, "shares_of_the_highest_filled_state_percent": {"O 2p": 98, "Y 4d": 1, "the rest": 1}, "shares_of_the_lowest_empty_state_percent": {"Y 4d": 84, "O 2p": 9, "B 2p": 1, "the rest": 7}}, "structure": {"cell": {"a": 11.34, "b": 6.538, "c": 8.821}, "sites": [["Y", "4a", 0, 0, 0], ["Y", "8e", 0.3296, 0, 0], ["B", "4c", 0, 0.4241, 0.25], ["B", "8g", 0.1204, 0.7862, 0.25], ["O", "4c", 0, 0.8818, 0.25], ["O", "8f", 0, 0.3156, 0.1066], ["O", "8g", 0.1085, 0.5568, 0.25], ["O", "16h", 0.1751, 0.1587, 0.6084]], "relaxed_in": "r²SCAN", "starting_structure": "a calculated one from the Materials Project"}, "ground_state": {"method": "r²SCAN", "program": "our DFT code", "energy_above_hull_meV_per_atom": 0, "magnetic_order": "none"}, "run_times": {"this_property": ["Our DFT code, r²SCAN single point with density of states (30 atoms, 75 k-points, 700-point k-mesh for the density of states): 37 s on 16 vCPUs (AMD EPYC)."]}}